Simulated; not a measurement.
{"material": "amorphous Hf₆₅Ba₃₅ oxynitride with 31% N", "nominal_atomic_percent": {"Ba": 14.41, "Hf": 26.76, "N": 18.24, "O": 40.59}, "how_its_cells_were_made": "The learned potential PET-MAD-S 1.6 cooled 6 melts of about 99 atoms (starting temperature 4500 K) at 98 to 99 K/ps, with its pressure corrected to DFT's, to 45% of their starting temperature, and then to 300 K in a few ps. VASP, in r²SCAN+rVV10 without spin, then relaxed each glass's atoms and volume at 0 K. Springs kept the hot anions from pairing. So fast a quench leaves more disorder than a real glass has, and the composition may really crystallise or unmix.", "cell": "Number 3 of 6. One cell's values scatter about the glass's.", "atoms_in_the_cell": {"Ba": 14, "Hf": 26, "N": 18, "O": 39}, "structure": {"method": "A learned potential's quench, last relaxed in r²SCAN+rVV10 by our DFT code.", "cubic_cell_side_angstrom": 11.775, "positions_angstrom": {"Ba": [[10.14, 8.48, 10.69], [3.5, 10.29, 8.68], [0.54, 10.71, 3.75], [5.65, 7.91, 2.12], [6.87, 2.14, 3.48], [1.47, 7.04, 7.75], [8.6, 6.29, 1.25], [4.21, 3.89, 8.04], [7.58, 0.55, 8.67], [11.15, 0.95, 10.57], [4.71, 0.75, 11.69], [2.09, 9.2, 0.67], [10.04, 4.4, 9.69], [8.18, 10.69, 2.03]], "Hf": [[0.23, 7.15, 3.53], [3.05, 5.11, 2.13], [5.14, 11.47, 5.81], [0.95, 3.75, 4.01], [2.25, 3.41, 10.54], [6.93, 5.81, 9.29], [3.83, 2.5, 5.11], [7.76, 10.06, 5.56], [9.6, 7.09, 7.49], [6.21, 9.2, 10.67], [5.39, 5.77, 4.83], [0.93, 1.64, 7.27], [10.9, 10.63, 7.64], [8.14, 2.93, 0.27], [7.33, 4.19, 6.48], [10.39, 2.02, 2.47], [8.33, 6.94, 4.63], [3.92, 6.9, 10.49], [5.33, 4.32, 11.53], [9.91, 1.32, 5.54], [10.67, 4.39, 6.13], [4.2, 11.0, 2.99], [5.75, 8.02, 7.12], [3.3, 8.33, 4.8], [11.59, 4.59, 0.96], [1.63, 1.51, 1.28]], "N": [[10.76, 2.92, 4.53], [5.8, 11.0, 9.99], [8.96, 5.45, 6.1], [5.73, 7.83, 9.21], [4.25, 5.91, 0.65], [6.16, 10.13, 6.91], [9.74, 3.78, 1.35], [6.16, 5.96, 6.84], [7.38, 4.79, 11.17], [5.06, 5.36, 9.81], [6.66, 11.39, 4.51], [0.47, 2.92, 2.28], [1.31, 8.19, 4.92], [2.62, 11.72, 2.02], [6.99, 5.8, 3.64], [5.43, 3.69, 5.4], [8.81, 6.84, 9.22], [1.11, 5.59, 2.42]], "O": [[1.81, 2.7, 8.65], [2.44, 5.31, 9.9], [4.48, 1.08, 3.98], [1.97, 1.28, 11.14], [7.82, 8.8, 0.09], [3.72, 6.34, 3.75], [11.09, 5.65, 7.71], [11.63, 0.23, 6.05], [9.91, 10.91, 9.26], [1.78, 2.59, 5.66], [4.17, 1.26, 6.76], [11.53, 0.6, 1.36], [3.53, 9.07, 2.85], [0.11, 8.64, 2.24], [7.34, 3.95, 8.39], [5.46, 7.88, 4.97], [9.79, 0.45, 3.79], [8.23, 2.37, 5.99], [9.2, 11.17, 6.53], [8.11, 8.86, 3.91], [5.63, 10.79, 1.7], [8.82, 2.08, 10.44], [3.62, 10.42, 5.03], [10.94, 2.59, 7.32], [6.18, 2.75, 0.9], [0.33, 5.34, 5.13], [10.02, 6.76, 3.65], [3.01, 3.66, 3.62], [10.97, 8.64, 7.78], [3.71, 8.17, 6.89], [2.74, 3.45, 0.86], [10.82, 6.15, 0.01], [8.11, 8.11, 6.44], [0.77, 11.64, 8.38], [8.59, 1.39, 1.57], [2.43, 8.23, 9.89], [0.28, 3.52, 11.13], [4.57, 8.6, 11.62], [4.27, 2.93, 10.41]]}}, "density": {"method": "The volume that VASP's r²SCAN+rVV10 gave after the learned potential's quench.", "known_error": "It was 4% from the measured density (root mean square) in 45 oxide glasses and dense films.", "g_per_cm3": 7.57}, "thermal_conductivity": {"method": "Calculated by the harmonic theory of Allen and Feldman, in r²SCAN+rVV10 without spin, by our plane-wave PAW DFT code. That relaxed the cell's atoms again at its volume, to 0.003 eV/Å, and found its force constants by perturbation theory, at 500 eV and Γ. They were interpolated to 4×4×4 wavevectors, with the long-ranged forces of the Born charges. A mode's diffusivity sums its couplings to the others by the heat flux, and we gave that sum's delta function a Gaussian's standard deviation of 0.9 meV, which is four spacings of the lower half of the modes. The modes have Bose–Einstein statistics, and the structure is frozen at every temperature. Anharmonicity, the long free paths of sound waves, any electrons' heat and a film's interfaces are left out.", "known_error": "It usually reads low, and it failed its check on films. For about 55 bulk oxide glasses at room temperature, it gave a median 0.8 of the measured value, and 0.65 to 1.1 for eight in ten. About a quarter of those were measured as diffusivities, which we multiplied by our own heat capacities. For 19 oxide and nitride films the median was 0.8 too, but that range was 0.5 to 1.6, and it predicted the changes between one laboratory's films no better than assuming none. In–Zn and In–Ga–Zn oxides read 0.45 to 0.75, and no oxide of Hf or Zr could be checked. Other temperatures are nearly unchecked, and the cold values can be much lower still, as Si₃N₄'s was at 100 K.", "at_300_k_w_per_m_k": 0.547, "along_x_y_and_z_at_300_k_w_per_m_k": [0.564, 0.522, 0.556], "by_temperature_w_per_m_k": {"100 K": 0.314, "150 K": 0.401, "200 K": 0.466, "250 K": 0.513, "300 K": 0.547, "400 K": 0.589, "500 K": 0.612, "600 K": 0.626}}, "dielectric_response": {"method": "Perturbation theory in r²SCAN+rVV10 by our DFT code, on a shifted 2×2×2 mesh, with the ions' part from the harmonic modes at Γ. One soft mode can dominate that part in a cell.", "known_error": "These weren't themselves checked against measurements. In 356 oxide cells both constants were a median 2% above those of a method in VASP, whose static constant erred by about 25% against measured oxides. That one was 1.6 to 1.8 times too high for five of nine films with much La or Zr, and only 0.4 to 0.6 of the four highest measured constants, those of Nb₂O₅, SrTa₂O₆, LaLuO₃ and a bismuth borate.", "electronic_dielectric_constant": 4.43, "static_dielectric_constant": 16.1, "mean_born_charges_e": {"Ba": 2.73, "Hf": 4.24, "N": -2.95, "O": -2.45}}, "run_times": ["r²SCAN+rVV10 relaxation, perturbation theory with a field and Allen–Feldman sums in our DFT code (97 atoms): 1,063 s on 16 vCPUs (AMD EPYC)."]}